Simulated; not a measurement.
{"compound": "Sm(hfac)3(C3H4N2)2", "formula": "C21H11F18N4O6Sm", "g_per_mol": 907.7, "ligands_with_charges_guessed_from_their_bond_lengths": {"hfac": "FC(F)(F)C(=O)C=C([O-])C(F)(F)F, bound by 2 O", "C3H4N2": "c1cn[nH]c1, bound by 1 N"}, "crystal": "The start is a measured structure (at 298 K, Zubair Ahmed et al., 2012, doi:10.1016/j.ica.2012.05.025; COD 1512651). As it's used here, it's in P2_1/c and is made of molecules, with 4 C21H11F18N4O6Sm in a primitive cell.", "method": "Plane-wave PAW DFT in VASP 6.6.1, at 520 eV, without spin–orbit coupling. rev-vdW-DF2 relaxed the crystal, with its cell and in its starting symmetry unless a mode at Γ proved clearly unstable, and the free molecule. r²SCAN-D4, r²SCAN+rVV10 and, in all but the dearest crystals, PBE0-D4 are single points on those structures. The compound is taken to stay this crystal and to evaporate whole: melting, other crystal forms, the loss of a ligand and decomposition weren't calculated, so a value doesn't show that it can be sublimed. Each molecule is in a cube that keeps it over 9 Å from its images, with a dipole correction. The crystal's k-mesh is 2×1×1 for its energies, in a primitive cell of 8.7×15.7×22.1 Å, and repeats over at least 10.5 Å for its relaxation. PBE0's exact exchange is cut off at 7 Å in both phases. No larger or smaller molecule was tried in the vapour. Its vibrations weren't calculated, so it has no vapour pressure, and the crystal's stability is untested.", "known_errors": ["In a check against measurements, rev-vdW-DF2 met our marks for enthalpies and temperatures, but missed our mark for changes between like compounds. They're mostly halides, carbonyls, cyclopentadienyls and β-diketonates, with no amide or alkoxide. Some vibrations, single points and gases' shapes were redone after its first scores.", "On 69 measured crystals the enthalpy's mean error was 13% in rev-vdW-DF2, 13% in r²SCAN-D4, 19% in r²SCAN+rVV10 and 11% in PBE0-D4, with biases of +8%, +3%, +17% and +3%. Part of that is the measurements', as two of one compound differ by 13% on average, in the 39 that have several. In rev-vdW-DF2 the change between 92 like pairs was off by 14 kJ/mol (81% of its mean size), with the right sign in 40 of the 53 changes of 10 kJ/mol or more.", "On 29, the kelvins at which a measured pressure is reached were off by 8%, 12%, 8% and 12%, in that order of methods, and the pressures by a mean 1.0, 1.6, 1.0 and 1.7 powers of ten. For the 16 metal-organics, hypothetical packings included, log10 of the calculated pressure over the measured one averaged +1.2, +1.9, +0.1 and +2.4, and 9 M(acac)3's entropies of sublimation were 12 to 20% too high, which r²SCAN+rVV10's high enthalpies offset.", "Hypothetical packings were off by 24% in 25 enthalpies and 15% in 6 temperatures, in rev-vdW-DF2. The worst temperature, ZrBr4's, was off by -44%.", "A second DFT program, our DFT code, repeated 44 early crystals' static energies on the same structures. It differed by a mean 1.5% in r²SCAN+rVV10, but was always lower in rev-vdW-DF2: by 4 to 7% for compounds with carbon, and by up to 18% for halides.", "In small crystals, 680 eV (six tested) or finer grids (five) moved the static energies by 0.6% at most. Another 3 Å on the least vacuum and the mesh's least repeat (eleven) moved them by up to 0.3%, or 2% in SbI3. A larger cell for the vibrations moved six crystals' entropies by up to 1.6%, and their lowest optical modes by up to 7%, but in 39 whose first cell had forces of over 0.04 eV/Å it moved the entropy by up to 6%, and in 17 of those a low mode by 10 to 58%. ", "For a random 30 early molecules of over 35 atoms, a longer search of the gas's shapes, from another seed, gained at most 0.6 kJ/mol (0.3% of the static energy). "], "spin": {"net_unpaired_electrons": "0", "about": "No other spin of the crystal's own molecule was calculated. The 4f shell of Sm is held in the core, and isn't counted."}, "sublimation": [{"change": "Sm(hfac)3(C3H4N2)2, crystal → Sm(hfac)3(C3H4N2)2, gas", "static_energy_kJ_per_mol": {"rev-vdW-DF2": 148.2, "r²SCAN-D4": 146.1, "r²SCAN+rVV10": 180.3, "PBE0-D4": 126.9, "range": "53.4 kJ/mol, 36% of their mean size"}, "enthalpy_at_298_K_kJ_per_mol_guessed_as_2RT_less": {"rev-vdW-DF2": 143.2, "r²SCAN-D4": 141.2, "r²SCAN+rVV10": 175.4, "PBE0-D4": 122.0, "range": "53.4 kJ/mol, 37% of their mean size"}}], "parts_of_the_first_static_energy_kJ_per_mol": {"parting_the_rigid_molecules_in_rev-vdW-DF2": 165.4, "their_relaxing_in_the_gas_in_rev-vdW-DF2": -17.2, "the_D4_term_of_r²SCAN-D4": 94.9, "the_D4_term_of_PBE0-D4": 152.4}, "in_rev-vdW-DF2": {"mean_bonds_Å": {"measured": {"Sm–O": 2.391, "Sm–N": 2.544}, "relaxed_crystal": {"Sm–O": 2.41, "Sm–N": 2.543}, "gas": {"Sm–O": 2.397, "Sm–N": 2.541}}, "crystal": {"density_g_per_cm3": 2.032, "short_contacts_between_molecules_Å": {"F···C": 2.89, "F···H": 2.42, "F···N": 2.96, "Sm···F": 4.07}, "space_group": "P2_1/c", "hall_symbol": "-P 2ybc", "cell_Å_and_degrees": [8.671, 22.132, 15.733, 90.0, 100.716, 90.0], "fractional_sites": "Sm 0.5970 0.1613 0.7579; F 0.9506 0.1791 0.5497; F 0.9936 0.0826 0.5320; F 0.1462 0.1341 0.6343; F 0.9157 0.9305 0.7382; F 0.6619 0.9367 0.7364; F 0.8296 0.9560 0.8561; F 0.8829 0.3665 0.8522; F 0.6834 0.3563 0.9191; F 0.6710 0.4210 0.8121; F 0.2529 0.2906 0.5488; F 0.4059 0.3685 0.5384; F 0.4525 0.2811 0.4815; F 0.2449 0.3115 0.8549; F 0.0701 0.2812 0.7436; F 0.0471 0.2551 0.8758; F 0.0963 0.0445 0.9008; F 0.2130 0.9970 0.8074; F 0.3441 0.0181 0.9373; O 0.8193 0.1550 0.6858; O 0.7085 0.0613 0.7798; O 0.6946 0.2614 0.8065; O 0.5285 0.2302 0.6401; O 0.3727 0.2175 0.7825; O 0.4151 0.0944 0.8078; N 0.7934 0.2022 0.9637; N 0.4137 0.0441 0.6293; N 0.7367 0.1541 0.9142; N 0.4725 0.1005 0.6251; C 0.8284 0.1242 0.0518; C 0.3556 0.0691 0.4917; C 0.8847 0.0497 0.6809; C 0.5659 0.3302 0.6981; C 0.2002 0.1519 0.8414; C 0.8494 0.1863 0.0464; C 0.3420 0.0238 0.5508; C 0.7580 0.1062 0.9681; C 0.4375 0.1158 0.5409; C 0.8879 0.1109 0.6577; C 0.7986 0.0301 0.7429; C 0.6569 0.3139 0.7775; C 0.5084 0.2866 0.6356; C 0.2515 0.2075 0.8140; C 0.2888 0.0996 0.8369; C 0.9946 0.1269 0.5924; C 0.8045 0.9628 0.7690; C 0.7238 0.3650 0.8399; C 0.4048 0.3077 0.5506; C 0.1523 0.2642 0.8228; C 0.2339 0.0399 0.8715; H 0.8608 0.0962 0.1089; H 0.3117 0.0688 0.4226; H 0.9547 0.0172 0.6524; H 0.5416 0.3776 0.6835; H 0.0943 0.1497 0.8690; H 0.8994 0.2195 0.0945; H 0.2882 0.9794 0.5426; H 0.7213 0.0616 0.9435; H 0.4712 0.1600 0.5206; H 0.7880 0.2435 0.9343; H 0.4223 0.0239 0.6882"}, "gas": {"Sm(hfac)3(C3H4N2)2": {"search": "The learned potential OrbMol-v2 relaxed 24 shaken starts, with any groups turned, and no other isomer tried. DFT relaxed the shape that it has in the crystal's start, and the potential's lowest. The second ended lower, by 0.4 kJ/mol.", "ligand_atoms_at_bonding_distance": "Sm has 2 N and 6 O", "dipole_D": 3.57, "structure_Å": "Sm -0.045 -0.001 0.092; F -5.088 2.356 1.716; F -4.471 2.054 -0.371; F -3.577 3.673 0.818; F -1.191 -1.113 4.889; F -2.589 -2.392 3.776; F -3.338 -0.641 4.873; F -0.817 2.747 -4.987; F -2.378 1.472 -4.108; F -0.580 0.564 -4.980; F 3.512 3.279 -0.801; F 2.582 4.539 -2.343; F 1.957 4.730 -0.247; F 3.570 -1.015 -3.395; F 4.539 -0.055 -1.670; F 4.857 -2.195 -2.061; F 2.671 -5.055 0.918; F 1.577 -3.989 2.498; F 0.476 -5.030 0.905; O -1.871 1.491 0.533; O -0.958 -0.508 2.275; O -0.745 0.732 -2.093; O 1.070 2.053 -0.339; O 1.803 -0.587 -1.298; O 0.503 -2.290 0.514; N -2.941 -0.873 -1.535; N 1.763 -0.635 2.948; N -2.097 -1.333 -0.583; N 1.827 0.095 1.811; C -4.009 -2.540 -0.576; C 3.839 0.083 2.842; C -3.068 0.615 2.412; C 0.629 2.624 -2.625; C 2.667 -2.652 -0.448; C -4.096 -1.569 -1.566; C 2.946 -0.666 3.597; C -2.745 -2.352 0.007; C 3.095 0.535 1.740; C -2.882 1.435 1.286; C -2.071 -0.267 2.836; C -0.343 1.651 -2.871; C 1.264 2.742 -1.378; C 2.691 -1.484 -1.225; C 1.557 -2.971 0.348; C -4.020 2.392 0.873; C -2.312 -1.098 4.111; C -1.026 1.626 -4.253; C 2.335 3.840 -1.203; C 3.929 -1.199 -2.098; C 1.580 -4.281 1.161; H -4.756 -3.282 -0.317; H 4.883 0.275 3.062; H -3.986 0.698 2.988; H 0.883 3.326 -3.414; H 3.507 -3.339 -0.491; H -4.880 -1.330 -2.278; H 3.063 -1.206 4.532; H -2.263 -2.897 0.815; H 3.401 1.158 0.903; H -2.608 -0.107 -2.126; H 0.861 -1.040 3.201"}}}, "run_times": ["r²SCAN single point on a molecule, to choose its spin, in VASP (61 atoms): 119 s on 16 vCPUs (AMD EPYC).", "rev-vdW-DF2 relaxation of a crystal and its cell in VASP, 2 runs (244 atoms): 4,831 to 10,809 s each on 32 vCPUs (AMD EPYC, Intel Xeon).", "single points on a crystal, up to r²SCAN+rVV10, in VASP (244 atoms): 1,451 s on 32 vCPUs (AMD EPYC).", "single points on a crystal, up to PBE0, in VASP (244 atoms): 13,326 s on 32 vCPUs (AMD EPYC).", "rev-vdW-DF2 single point on a molecule in its crystal's shape, in VASP (61 atoms): 302 s on 16 vCPUs (Intel Xeon).", "a search of a molecule's shapes, with the learned potential OrbMol-v2 (61 atoms): 216 s on 8 vCPUs (AMD EPYC).", "rev-vdW-DF2 relaxation of a molecule in VASP, 2 runs (61 atoms): 3,877 to 11,079 s each on 16 vCPUs (AMD EPYC).", "single points on a molecule, up to r²SCAN+rVV10, in VASP (61 atoms): 1,449 s on 16 vCPUs (AMD EPYC).", "single points on a molecule, up to PBE0, in VASP (61 atoms): 1,717 s on 16 vCPUs (AMD EPYC)."]}